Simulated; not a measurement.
{"formula": "Sn3GeTe4", "space_group": "R3m", "property": "piezoelectric response", "method": {"name": "r²SCAN+rVV10, from the Berry phases and stresses of strained cells, the Born charges and the vibrations at Γ, at 0 K, with the response to a field in r²SCAN", "program": "dft", "known_error": "In our tests of r²SCAN on three crystals like wurtzite, d₃₃ was 2 to 20% from the measured one, and a soft crystal's coefficients, or those whose electrons' and atoms' parts largely cancel, can be much further off."}, "notes": ["The coefficients are the independent ones of one domain, in Voigt's notation, with x along a and y in the plane of a and b. e is for a held strain, and d for a free crystal.", "The values leave out spin–orbit coupling.", "The remaining notes are on the crystal's structure and ground state.", "The ground state's two gaps alone don't show whether spin–orbit coupling has inverted the bands.", "With spin–orbit coupling a gap in r²SCAN+rVV10 is usually too narrow, unless the bands are inverted, so it needn't be nearer the real one than the gap without."], "caution": "Some of these results are doubtful; see the notes after them.", "values": {"largest_longitudinal_e_C_per_m2": null, "largest_longitudinal_d_pC_per_N": null, "largest_shear_d_pC_per_N": null, "size_of_hydrostatic_d_pC_per_N": null, "largest_longitudinal_g_mV_m_per_N": null, "largest_thickness_coupling_k2_percent": null, "largest_shear_thickness_coupling_k2_percent": null, "largest_clamped_film_e31f_C_per_m2": null, "largest_harvesting_figure_GPa": null, "e_C_per_m2": null, "d_pC_per_N": null}, "structure": {"cell": {"a": 8.819, "c": 11.111}, "sites": [["Sn", "9b", 0.1669, 0.8331, 0], ["Ge", "3a", 0, 0, 0.6442], ["Te", "3a", 0, 0, 0.1822], ["Te", "9b", 0.1613, 0.8387, 0.518]], "relaxed_in": "r²SCAN+rVV10", "starting_structure": "an ordered model of a disordered alloy, made by putting other elements into a structure from the Materials Project or the Crystallography Open Database and relaxing it with the learned potential PET-OMat"}, "ground_state": {"method": "r²SCAN+rVV10", "program": "dft", "energy_above_hull_meV_per_atom": 19, "magnetic_order": "none"}, "notes_on_the_results": {"notes": ["The numbers that follow are only as calculated, and are too unsure to count as results. In r²SCAN+rVV10 the least direct gap is only 0.24 eV, which is too small for us to rely on the response to a field.", "Piezoelectric stress coefficients, with x along a and y in the plane of a and b: e₁₅ = −3.33, e₂₂ = 0.05, e₃₁ = −0.01 and e₃₃ = −2.99 C/m². Strain coefficients, for a free crystal, as calculated but too unsure to count: d₁₅ = −144, d₂₂ = −45.7, d₃₁ = 29.9 and d₃₃ = −107 pC/N.", "Elastic constants, with the atoms free and no field: C₁₁ = 77.3, C₁₂ = 16.8, C₁₃ = 26.4, C₃₃ = 42.7, C₄₄ = 35.3 and C₁₄ = 19.5 GPa.", "The longitudinal e is largest in size along (x, y, z) = (0.00, −0.63, 0.77), at −3.47 C/m². Of that, +0.55 comes from the electrons with the atoms held, and −4.02 from the atoms' shifts.", "A plate's most nearly longitudinal thickness vibration has a coupling k² of up to 20.3%, with the plate's normal along c. Along it, the static permittivity with the cell held is 93.0, and the stiffness against stretching is 43 GPa. A shear thickness vibration's k² is up to 16.2%, with the normal along (x, y, z) = (0.00, 0.98, 0.18). Its motion is along (x, y, z) = (0.00, 0.23, 0.97), with an e of 3.35 C/m² in size and a stiffness at zero field of 33.8 GPa. The static permittivity along that normal is 195.", "In a film that its substrate holds in the plane, the transverse coefficient e₃₁,f, which is the charge on its faces for a stretch in the plane, is up to 2.76 C/m² in size, with the film's normal along (x, y, z) = (−0.64, −0.64, 0.43). With that normal, e₃₁,f is +2.76 C/m² for a stretch along (x, y, z) = (−0.56, 0.77, 0.30), against +0.47 for one across that. Of the +2.76, +0.84 comes from the electrons with the atoms held, and +1.92 from the atoms' shifts. The harvesting figure e₃₁,f²/ε is up to 4.4 GPa, with the normal along (x, y, z) = (0.24, 0.66, 0.71), where e₃₁,f is 2.60 C/m² in size and the film's relative permittivity is 175.", "In size, the largest longitudinal d is 107 pC/N, along c. The largest voltage coefficient g of a plate with electrodes on its faces, which is d over the free crystal's permittivity, both along its normal, is 93.6 mV m/N, along c. The largest shear coefficient of any cut is 171 pC/N in size, with the field along a, and the shear in a plane that contains the field. The hydrostatic coefficient, which is the polarisation that an equal pressure on all sides gives, is 47.2 pC/N in size. For a field along the polar axis, in whichever sense gives the larger result, the least of the three principal strain coefficients is −29.9 pC/N.", "The remaining notes are on the crystal's structure and ground state.", "In r²SCAN+rVV10, a gap as narrow as this crystal's is often half the real one, or less."]}, "run_times": {"this_property": ["r²SCAN+rVV10 finite-difference Γ-point phonons with their ground state (8 atoms, 175 k-points): 59 s on 16 vCPUs (AMD EPYC).", "r²SCAN DFPT permittivity and Born charges with their ground state (8 atoms, 175 k-points, 275-point k-mesh for the density and further k-points of its own for the field's response): 3.4 min on 16 vCPUs (AMD EPYC).", "r²SCAN+rVV10 single point with Berry-phase polarisation (8 atoms, 7×7×7 k-mesh): 66 s on 4 vCPUs (AMD EPYC).", "r²SCAN+rVV10 single point with Berry-phase polarisation, 4 runs (8 atoms, 7×7×7 k-mesh): 58 to 70 s each on 16 vCPUs (AMD EPYC), summing to 4.2 min.", "Together these used 2.3 vCPU-hours."]}}